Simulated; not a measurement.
{"property": "XPS core-level shifts at a defect", "host": "germanium", "formula": "Ge", "space_group": "Fd-3m", "defect": "In on a site of Ge next to an interstitial H", "symbol": "In_Ge–H_i(0)", "charge": 0, "series": ["Core-level shifts of In in germanium", "Core-level shifts of the host's atoms around a guest on a site of Ge next to an interstitial H in germanium"], "method": "Every value is calculated by DFT, and not measured, in the plane-wave PAW program VASP 6.6.1. The cell has 216 sites, on the measured lattice (at 298 K, doi:10.1107/S0021889875010965), with one mean-value k-point, a cutoff of 410 eV, a finer grid for the density than usual and the PAW files Ge_GW, H and In_d. The Ge that gets a hole has Ge_d_GW instead, whose d shell is in the valence, both with the hole and without, but not in the relaxation or the table of atoms. The start is the lowest state of this charge in an earlier search of many sites, shapes and spins, in r²SCAN and HSE06. Its relaxation is in the meta-GGA r²SCAN, as a closed shell. That state's bonds, charges and core levels are used to choose at most three atoms, within 5.5 Å of the defect. On that structure, r²SCAN, the screened hybrid HSE06 and the GGA PBEsol give each one's binding energy as the difference of two total energies (ΔSCF), without and with a whole core hole. Its electron leaves the cell, the valence electrons relax, and the atoms and the other core electrons are held. The hole has no spin, and there is no spin–orbit coupling. Such an energy holds a constant of the PAW file, so only its shift is given, from a reference in the same supercell. Our own code aligns each cell with the perfect one by its far atoms' core levels, and takes out the potential of a charged defect's images, as Kumagai and Oba's point charges (Phys. Rev. B 89, 195205) in the crystal's calculated static permittivity. Bader charges are from critic2, with the smooth valence density summed in the whole density's basins, so they can differ from all-electron ones. The warm-ups start from neutral atoms' density, which in a charged cell draws a harmless warning from VASP's mixer (BRMIX).", "definitions": "A positive shift is to a higher binding energy. It's that between two peaks of one sample, with one Fermi level, in the limit of few defects. A defect that moves the Fermi level also moves all the peaks together, which isn't counted. A charged defect's own potential is counted, with no screening by free carriers or by a nearby defect of the other sign. The initial-state part is from the Kohn–Sham core level in the ground state, and the screening part is the rest, which is negative where the electrons screen the hole better than at the reference. The final state is the one that an SCF with a closed shell reached, and there are no satellites, widths or intensities. Few atoms lie beside a dilute defect, so a shift doesn't show that its peak could be seen. A small v is a vacancy.", "lab_check": "This method missed its lab check, whose mark was a mean miss of 25%. On 36 shifts of a host's atom with one or two known bonds changed, r²SCAN's mean miss was 0.63 eV, or 56% of the measured shifts' mean size (59% in HSE06 and 52% in PBEsol). Of the 34 that were measured at 0.3 eV or more, it gave 33 the right sign and 1 almost no shift, but it gave the smaller shift of Si–H in silicon the wrong sign. All are lines of O, C, Si, Ge or As, so no metal's line was checked, and none was measured at a lone defect in a bulk crystal. They are of the same bond at a surface, at an interface or in a film, where its strain, screening and charge differ. Our shift was too large in 13 of the 14 where our defect was charged (mostly O–H), and too small in 15 of the 22 where it was neutral. On 6 shifts between two forms of a guest, mostly in heavily doped or implanted samples, r²SCAN's mean miss was 2.55 eV (89%), with every sign right. Most of that miss is from two shifts in SiO₂ between forms of opposite charge, which it made about 2.5 times too large.", "known_error": "In our tests in r²SCAN, a cell about twice as large moved 35 shifts at 16 charged defects by a mean 0.02 eV (1.5% of their mean size) and at most 0.08, and 12 shifts at 6 neutral ones by a mean 0.04 eV (6%) and at most 0.15, at a deep defect in silicon. A cutoff of 600 eV with harder PAW files for the light elements moved 20 shifts by a mean 0.01 eV (0.7%). Like atoms' core levels in the perfect cells differ by up to 0.04 eV, and mostly by under 0.01, so a shift of under 0.1 eV means little. Searching 61 defects again, with three times the random moves, found a lower state at 7 of their 183 stable charges (4%).", "notes": ["H has no core level.", "With one k-point, atoms that should be alike beside a deep defect in silicon can differ in their places and shifts, and the most shifted of them is the one given. This host's narrow gap probably gives it the same error."], "lines": [{"line": "In 3d", "atom": "In1", "which": "the defect's own In", "neighbours_in_r²SCAN": "1 H at 1.88 Å and 3 Ge at 2.52 to 2.55 Å", "Bader_charge_in_r²SCAN_e": 0.48, "against": "the line of In_Ge(-1) in the same crystal", "shift_eV": {"r²SCAN": 0.75, "HSE06": 0.76, "PBEsol": 0.66}, "agreement_between_methods": "The three methods agree on the sign. They span 0.10 eV, or 14% of their mean size.", "parts_in_r²SCAN_eV": {"initial_state": 0.67, "screening": 0.08}, "alignment_and_images_included_in_r²SCAN_eV": 0.15, "reference_sites_in_r²SCAN": [{"neighbours": "4 Ge at 2.55 to 2.56 Å", "Bader_charge_e": 0.38}]}, {"line": "Ge 2p", "atom": "Ge3", "which": "the Ge whose bonds the defect changes most, or one of several such, which is on or near a site of its own, 1.6 Å from the nearest part of the defect", "neighbours_in_r²SCAN": "1 H at 1.57 Å and 3 Ge at 2.43 Å", "Bader_charge_in_r²SCAN_e": 0.22, "against": "the line of Ge in the perfect crystal", "shift_eV": {"r²SCAN": 0.25, "HSE06": 0.26, "PBEsol": 0.21}, "agreement_between_methods": "The three methods agree on the sign. They span 0.05 eV, or 21% of their mean size.", "parts_in_r²SCAN_eV": {"initial_state": 0.19, "screening": 0.06}, "alignment_and_images_included_in_r²SCAN_eV": 0.03, "reference_sites_in_r²SCAN": [{"neighbours": "4 Ge at 2.45 Å", "Bader_charge_e": 0.0}]}, {"line": "Ge 2p", "atom": "Ge5", "which": "of the Ge at and around the defect, the one with the largest initial-state shift, which is on or near a site of its own, 2.5 Å from the nearest part of the defect", "neighbours_in_r²SCAN": "3 Ge at 2.42 to 2.44 Å and 1 In at 2.52 Å", "Bader_charge_in_r²SCAN_e": -0.14, "against": "the line of Ge in the perfect crystal", "shift_eV": {"r²SCAN": -0.32, "HSE06": -0.33, "PBEsol": -0.28}, "agreement_between_methods": "The three methods agree on the sign. They span 0.05 eV, or 16% of their mean size.", "parts_in_r²SCAN_eV": {"initial_state": -0.28, "screening": -0.04}, "alignment_and_images_included_in_r²SCAN_eV": 0.03, "reference_sites_in_r²SCAN": [{"neighbours": "4 Ge at 2.45 Å", "Bader_charge_e": 0.0}]}], "structure_in_r²SCAN": {"shape": "One In lies 0.49 Å from a 4-fold site of Ge, with 1 H at 1.88 Å and 3 Ge at 2.52 to 2.55 Å. One H lies between the sites, with 1 Ge at 1.57 Å and 1 In at 1.88 Å. Those two atoms are 1.88 Å apart.", "largest_force_eV_per_Å": 0.03, "triplet_above_the_closed_shell_at_this_structure_and_k_point_eV": 0.7, "references": {"In_Ge(-1)": "One In lies on a 4-fold site of Ge, with 4 Ge at 2.55 to 2.56 Å."}, "primitive_cell_Å": ["0.0000 2.8289 -2.8289", "-2.8285 -2.8288 0.0000", "0.0000 2.8289 2.8289"], "supercell_matrix": [[3, 6, 3], [3, 0, 3], [3, 0, -3]], "nearest_image_Å": 17}, "run_times": ["r²SCAN relaxation in VASP, with core levels and a triplet's single point, 2 runs (216 to 217 atoms): 946 to 1,012 s each on 16 vCPUs (AMD EPYC, Intel Xeon).", "r²SCAN relaxation of the perfect cell in VASP, with core levels (216 atoms): 403 s on 16 vCPUs (AMD EPYC).", "r²SCAN single point in VASP, and its Bader charges in critic2, 3 runs (216 to 217 atoms): 897 to 1,464 s each on 16 vCPUs (AMD EPYC, Intel Xeon).", "r²SCAN single points without a core hole and with each, in VASP, from a semilocal warm-up, 5 runs (216 to 217 atoms): 866 to 3,640 s each on 16 vCPUs (AMD EPYC, Intel Xeon).", "HSE06 single point without a core hole, in VASP, from a semilocal warm-up, 6 runs (216 to 217 atoms): 1,335 to 2,945 s each on 16 vCPUs (AMD EPYC, Intel Xeon).", "HSE06 single point with a core hole, in VASP, from a semilocal warm-up, 5 runs (216 to 217 atoms): 1,995 to 2,515 s each on 16 vCPUs (AMD EPYC).", "PBEsol single points without a core hole and with each, in VASP, from a semilocal warm-up, 5 runs (216 to 217 atoms): 379 to 967 s each on 16 vCPUs (AMD EPYC, Intel Xeon).", "PBEsol single point without a core hole, in VASP, from a semilocal warm-up (216 atoms): 180 s on 16 vCPUs (AMD EPYC)."]}